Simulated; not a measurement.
{"formula": "TlZnAsO4", "space_group": "P2_1", "property": "second-order optical susceptibility", "method": {"name": "r²SCAN perturbation theory to third order, for the electrons at low frequency with the ions held", "program": "The DFT code, with our own scripts for the figures over directions", "known_error": "In our tests on 17 crystals with gaps over 1.5 eV in r²SCAN, a main entry was typically 15% from the one measured with infrared light and at worst 3 times it, in NaNO₂, and small entries were far rougher."}, "notes": ["The response has local fields but no excitons, and keeps r²SCAN's own gap, which is about 3.8 eV on its k-mesh, though a mesh can miss the band edges.", "d is half of χ⁽²⁾, in Voigt's notation with x along a, y along b and z normal to both. Symmetry, and Kleinman's at low frequency, gives the entries that aren't listed, and all change sign in the inverted crystal.", "A powder's d is Kurtz and Perry's root mean square over orientations, which ignores phase matching. The largest d is a size, without its sign.", "Miller's ratio is the powder's d over the cube of the mean linear susceptibility.", "r²SCAN can make the gap of an oxide of Zn far too narrow and the electrons' response too large, as in our tests it made ZnO's d₃₃ three times what Zu et al. (arXiv:2304.14532) measured.", "The tests that give the known error had no compound of Tl.", "The values leave out spin–orbit coupling.", "The remaining notes are on the crystal's structure and ground state.", "The gap in r²SCAN is typically 20 to 30% too narrow, by our tests.", "With spin–orbit coupling a gap in r²SCAN is usually too narrow, so it needn't be nearer the real one than the gap without."], "structure": {"cell": {"a": 8.949, "b": 5.645, "c": 8.924, "beta": 91.25}, "sites": [["Tl", "2a", 0.0023, 0, 0.3243], ["Tl", "2a", 0.4972, 0.9659, 0.1874], ["Zn", "2a", 0.172, 0.9521, 0.9268], ["Zn", "2a", 0.3218, 0.4826, 0.4012], ["As", "2a", 0.19, 0.4561, 0.0647], ["As", "2a", 0.313, 0.9817, 0.6009], ["O", "2a", 0.0209, 0.4902, 0.9776], ["O", "2a", 0.1713, 0.3922, 0.2483], ["O", "2a", 0.1799, 0.8779, 0.716], ["O", "2a", 0.2772, 0.2717, 0.5661], ["O", "2a", 0.2853, 0.2378, 0.9782], ["O", "2a", 0.2854, 0.7117, 0.0415], ["O", "2a", 0.3015, 0.8231, 0.44], ["O", "2a", 0.4821, 0.9533, 0.6875]], "relaxed_in": "r²SCAN", "starting_structure": "a calculated one from the Materials Project"}, "values": {"powder_d_pm_per_V": 1.3, "largest_d_with_pump_and_harmonic_polarised_alike_pm_per_V": 2.83, "light_polarised_for_that_d": "along b", "d_pm_per_V": {"d22": 2.83, "d23": -1.22, "d16": -0.64, "d14": 0.11}, "refractive_indices_for_light_polarised": {"at θ = 42° from z and φ = 180° from x": 1.877, "at θ = 48° from z and φ = 0° from x": 1.883, "along b": 1.885}, "miller_ratio_pm_per_V": 0.079}, "ground_state": {"method": "r²SCAN", "program": "dft", "energy_above_hull_meV_per_atom": 0, "magnetic_order": "none"}, "run_times": {"this_property": ["r²SCAN DFPT Raman tensors and χ⁽²⁾ with their ground state (28 atoms, 12 k-points, 36-point k-mesh for the density and further k-points of its own for the field's response): 5.7 min on 16 vCPUs (Intel Xeon)."]}}